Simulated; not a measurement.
{"formula": "HfTiNb6", "space_group": "Cmmm", "property": "magnetic moments under pressure", "method": {"name": "r²SCAN, from cells of slightly less and more volume with the shape and atoms relaxed, at 0 K", "program": "dft", "known_error": "In our tests of r²SCAN on three strongly magnetic metals, the net moment's fall with pressure was within 12% of the measured one in two of them, but three times too small in YFe₂, and in 29 crystals whose d ln m/d ln V was 1 or more, another meta-GGA found no magnetic order in half, and typically differed by a factor of two in the rest."}, "notes": ["The values leave out spin–orbit coupling."], "caution": "The crystal's structure or ground state is in some doubt; see the notes after the results.", "values": {"log_moment_slope_with_log_volume": 16.2, "hydrostatic_bulk_modulus_GPa": 153}, "structure": {"cell": {"a": 6.631, "b": 9.457, "c": 4.669}, "sites": [["Hf", "2a", 0, 0, 0], ["Ti", "2b", 0.5, 0, 0], ["Nb", "4e", 0.25, 0.25, 0], ["Nb", "4h", 0.2619, 0, 0.5], ["Nb", "4j", 0, 0.2495, 0.5]], "relaxed_in": "r²SCAN", "starting_structure": "a calculated one from the Alexandria database"}, "ground_state": {"method": "r²SCAN", "program": "dft", "energy_above_hull_meV_per_atom": 71, "magnetic_order": "ferromagnetic", "kind_of_order_is_decided_in_this_method": false}, "notes_on_the_results": {"notes": ["With 2% less and more volume (steps of 0.02 in ln V), and the shape and atoms relaxed, in the same magnetic order, the pressure changes by +3.18 and −2.94 GPa, which is a bulk modulus of 153 GPa. Each 1% of volume changes a by 0.36%, b by 0.36% and c by 0.28%.", "The integral of the spin density's size, which is 0.09 μB per atom, changes by −31.83% when squeezed and by +32.82% when stretched, so d ln m/d ln V is 16.16. The net moment changes by −0.142 and +0.152 μB per formula unit.", "The remaining notes are on the crystal's structure and ground state.", "The magnetic order is undecided, since the lowest states are too close to rank with confidence. DFT often gives a metal weak moments that the real one lacks, so this one's may not be real."]}, "run_times": {"this_property": ["r²SCAN relaxation in a fixed cell, 10 runs (8 atoms, 648 k-points, spin-polarised): from 22 s (2 steps) to 83 s (4 steps) on 16 vCPUs, summing to 8.2 min."]}}